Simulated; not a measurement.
{"formula": "BiNiTe", "space_group": "Pmn2_1", "property": "plasma frequency and Fermi velocity", "method": {"name": "r²SCAN", "program": "The DFT code and BoltzTraP2 26.3.1", "known_error": "In our tests on 28 metals, its plasma frequencies missed the measured ones by 13% in the median and were mostly too high, most of all in the magnets Fe and FeSn, at 1.7 and 2.6 times the measured."}, "notes": ["BoltzTraP2 interpolated the bands from 618 irreducible k-points. The sums over the Fermi surface are at 300 K, without spin–orbit coupling. The plasma frequency is Drude's, unscreened. All electrons are taken to have one mean free path λ, which isn't calculated. Correlations that make electrons heavier are left out."], "values": {"plasma_frequency_eV": 4.26, "rms_fermi_velocity_1e5_m_per_s": 5.14, "resistivity_times_mean_free_path_1e-16_ohm_m2": 14.9, "lowest_plasma_frequency_eV": 3.97, "highest_plasma_frequency_eV": 4.52, "resistivity_times_mean_free_path_along_best_axis_1e-16_ohm_m2": 13.2, "resistivity_times_mean_free_path_along_worst_axis_1e-16_ohm_m2": 16.7}, "structure": {"cell": {"a": 4.006, "b": 5.421, "c": 6.447}, "sites": [["Bi", "2a", 0, 0.0197, 0], ["Ni", "2a", 0, 0.2691, 0.3599], ["Te", "2a", 0, 0.4711, 0.7211]], "relaxed_in": "r²SCAN", "starting_structure": "a calculated one from the Open Quantum Materials Database"}, "ground_state": {"method": "r²SCAN", "program": "dft", "energy_above_hull_meV_per_atom": 0, "magnetic_order": "none"}, "notes_on_the_results": {"notes": ["The plasma frequency is 4.52 eV along c, 4.26 along a and 3.97 along b, with a root mean square of 4.26. On their own k-mesh, these sums have 0.61 states per eV and atom at the Fermi level.", "The resistivity times λ is 13.2 × 10⁻¹⁶ Ω m² along c, 15.1 along a and 16.7 along b, with a harmonic mean of 14.9.", "The remaining notes are on the crystal's structure and ground state.", "An estimate puts this formula's other structure higher. It rests on a stored DFT result in the DFT code's r²SCAN+rVV10, shifted by a fit to the scale of the DFT code's r²SCAN. Only the shift depends on a structure that a learned potential relaxed."]}, "run_times": {"this_property": ["r²SCAN single point with band energies (6 atoms, 320 k-points, bands at 96 k-points): 22 s on 4 vCPUs (AMD EPYC).", "r²SCAN single point with band energies, 4 runs (6 atoms, 320 k-points): from 12 s (bands at 320 k-points) to 18 s (bands at 618 k-points) on 16 vCPUs (AMD EPYC), summing to 60 s.", "BoltzTraP2, band interpolation and Boltzmann transport, 3 runs (6 atoms, 6 bands): from 5 s (96 irreducible k-points) to 7 s (618 irreducible k-points) on 4 vCPUs (AMD EPYC), summing to 18 s.", "Together these used 19 vCPU-minutes."]}}